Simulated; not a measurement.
{"fragment": "Al", "formula": "Al", "face": "Cu(111)", "about": "Part of a network of reactions for the thermal atomic layer deposition of Cu on itself. The slab was cut from the crystal at rev-vdW-DF2's lattice (a = 3.608 Å), and is 6.2 Å thick, with its lowest 50% of atoms held. In rev-vdW-DF2's tests of this slab with Cl, CO and an adatom, a finer k-mesh than the energies' moved an energy of adsorption by up to 0.02 eV (1.4%), a wider cell (where the site was the same) by 0.03 eV (2.2%), and more held layers by 0.04 eV (3.0%), where the percentages are of those energies' mean size.", "method": "Plane-wave PAW DFT. rev-vdW-DF2 made the structures and vibrations, from starts that learned potentials proposed, and r²SCAN+rVV10, optB88-vdW and RPBE are single points on those structures. optB88-vdW is close kin to rev-vdW-DF2, so their agreement shows little, and RPBE has no dispersion, so it binds large fragments too weakly. A star marks what is adsorbed. Each fragment is alone in its cell on a clean face, where a film that grows is crowded and rough. Energies are electronic, with no zero-point energy unless they say so. The slab is Cu64, with its lowest 32 atoms held, in a cell of 0.90 nm² by 22.5 Å, with a dipole correction. Its k-mesh is 2×2 shifted for structures and 4×4 shifted for energies, which are extrapolated from a Gaussian smearing of 0.2 eV. Each energy had a search for lower electronic states. rev-vdW-DF2's also tested for a magnet, and the other methods have spin only where it found one. Free molecules and solids were relaxed in rev-vdW-DF2 too, in cells and meshes of their own, and each method has one cutoff for them and the slab. Atoms count as bonded within 1.22 times the sum of their covalent radii plus 0.1 Å, and hollows of different stacking aren't told apart. Wavenumbers are with the slab held still, so by the reduced mass the stretch of a bond to one of its atoms is too low, by up to about half where that atom is much the lighter.", "search": "The learned potential PET-MAD relaxed 32 starts, which were made by docking it at random sites. Another learned potential relaxed 48 more starts. DFT relaxed 3 of the proposed structures.", "known_errors": ["Against 9 binding energies of H, O and small molecules on Ru, Rh and Ir, derived from measurements, the mean absolute error was 0.33 eV (29% of the mean size) in rev-vdW-DF2, 0.49 (43%) in r²SCAN+rVV10, 0.33 (29%) in optB88-vdW and 0.29 (25%) in RPBE. In rev-vdW-DF2, all of them were too strong. RPBE's error is mostly that of NH₃ and two alkanes, which it binds too weakly or not at all. In rev-vdW-DF2, 7 differences between them of over 0.2 eV (0.61 on average) were 25% off, and 100% had the right sign. So rev-vdW-DF2 missed our pass mark (0.2 eV and 25%, with differences under 50% off and 85% right in sign). Trends between faces are barely tested. No measured case had a halogen, a precursor or a large ligand, or was on Mo or a compound.", "A random 75 early fragments were searched again, about three times as hard and from another seed. In rev-vdW-DF2 that found a state over 0.1 eV lower (3% of a mean formation energy) in 6 of them, by at most 0.8 eV. The larger ones among them had had about 50 to 65 starts on PET-MAD, where later ones have 112."], "formation_energy_eV": {"reaction": "Al(solid) → Al*", "rev-vdW-DF2": 0.22, "r²SCAN+rVV10": 0.33, "optB88-vdW": 0.14, "RPBE": 0.49, "range": "0.35 eV, 119% of their mean size (0.19 eV without RPBE)", "signs": "agree"}, "in_rev-vdW-DF2": {"bonded": "Al to 3 Cu", "bonds_to_the_slab_Å": {"Al1–Cu(s)": [2.42, 2.43, 2.43]}, "bader_charge_e": 0.8, "work_function_eV": {"clean": 5.02, "with_it": 4.66}, "d_band_centre_of_the_bonded_atoms_when_clean_eV": -2.44, "largest_move_of_a_slab_atom_Å": 0.06, "wavenumbers_cm-1": "115 116 240", "poses_and_their_eV_above_it_on_the_structures_mesh": [["Al to 3 Cu", 0.0], ["Al to 3 Cu", 0.02]], "structure_Å": "Al1 0.00 0.00 1.87; Cu(s) 1.32 0.76 -0.02; Cu(s) -1.31 0.76 -0.02; Cu(s) 0.00 -1.52 -0.02"}, "run_times": ["a search for a fragment's poses with the learned potential PET-MAD (65 atoms): 55 s on 16 vCPUs (AMD EPYC).", "relaxations with a learned potential, and not DFT (65 atoms): 4 s on one shared H100.", "rev-vdW-DF2 relaxation of a slab, 4 runs (64 to 65 atoms): 33 to 69 s each on 16 vCPUs (AMD EPYC, Intel Xeon).", "rev-vdW-DF2 single point on a slab, with a search for lower electronic states, 3 runs (64 to 65 atoms): 61 to 339 s each on 16 vCPUs (AMD EPYC, Intel Xeon).", "r²SCAN+rVV10 single point on a slab, with a search for lower electronic states, 2 runs (64 to 65 atoms): 156 to 262 s each on 16 vCPUs (AMD EPYC, Intel Xeon).", "optB88-vdW single point on a slab, with a search for lower electronic states, 2 runs (64 to 65 atoms): 45 to 51 s each on 16 vCPUs (AMD EPYC).", "RPBE single point on a slab, with a search for lower electronic states, 2 runs (64 to 65 atoms): 42 to 51 s each on 16 vCPUs (AMD EPYC, Intel Xeon).", "rev-vdW-DF2 force constants of an adsorbate by finite differences in the DFT code (65 atoms): 157 s on 16 vCPUs (Intel Xeon)."]}